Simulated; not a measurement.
{"formula": "CuNiSbS3", "space_group": "P2_12_12_1", "property": "point defect", "of": {"defect": "Te on Sb's site"}, "method": {"name": "r²SCAN supercell at one k-point, searched from several starting structures in PBEsol, corrected for its size, and set against HSE06's band edges", "program": "VASP 6.6.1, with our DFT code for the band edges and the permittivity, and pydefect 0.10.1 for the correction", "known_error": "Twenty donors' levels were 0.15 eV from measured ones on average, but the seven deeper than 0.1 eV were 0.4 off and the worst 1.4; formation energies were 0.5 eV off for Schottky and Frenkel pairs, nearly all in halides, and a like calculation of neutral oxygen vacancies was 0.8 eV off."}, "notes": ["Only the nearest neighbours are listed, so longer bonds may be left out.", "The remaining notes are on the crystal's structure and ground state.", "r²SCAN puts Cu's and Ag's filled d levels too high, so such a compound's gap is typically 0.6 to 1.1 eV too narrow, and can close."], "caution": "Some of these results are doubtful; see the notes after them.", "structure": {"cell": {"a": 4.907, "b": 7.44, "c": 12.326}, "sites": [["Cu", "4a", 0.0201, 0.1209, 0.4366], ["Ni", "4a", 0.0081, 0.6291, 0.7488], ["Sb", "4a", 0.0458, 0.1275, 0.1331], ["S", "4a", 0.2146, 0.1253, 0.9094], ["S", "4a", 0.223, 0.6296, 0.9075], ["S", "4a", 0.2191, 0.3768, 0.7045]], "relaxed_in": "r²SCAN", "starting_structure": "a calculated one from the Materials Project"}, "values": {"host_band_gap_eV": 1.42, "stable_charges": [1, 0], "transition_levels": [{"charges": "+1/0", "above_valence_band_eV": 1.23, "below_conduction_band_eV": 0.19}], "formation_energy_with_fermi_level_at_valence_band_top_eV": {"+1": 0.24, "0": 1.47}, "formation_energy_with_fermi_level_in_mid_gap_eV": 0.95, "growth_for_these_energies": {"favours_the_defect": "most", "chemical_potentials_from_elements_at_0_K_eV": {"Te": -0.08, "Sb": -0.2}, "in_equilibrium_with": ["solid Ni₃S₄ from the Materials Project", "solid Sb₂S₃ from the Materials Project", "solid Cu₉Sb₄S₁₂ (structure by analogy)", "solid Sb₂Te₃ from the Materials Project"]}, "unpaired_electrons": {"+1": 0, "0": 1}}, "ground_state": {"method": "r²SCAN", "program": "our DFT code", "energy_above_hull_meV_per_atom": 0, "magnetic_order": "none"}, "notes_on_the_results": {"notes": ["Charges from +1 to −1 were calculated, in a supercell of 96 atoms whose images lie 12.3 Å apart. There, at one mean-value k-point, away from Γ, VASP relaxed eleven defect structures with PBEsol, and then, with r²SCAN, the best at each charge that the defect held. A relaxation stops, often at its first step in the second functional, once it is predicted to gain under 4 meV more in the first or 8 meV in the second, and that gain is counted. One that runs out of steps may have up to 50 meV left. The size correction (after Kumagai and Oba) uses a static permittivity of 22 to 29 by axis, from our DFT code's perturbation theory with r²SCAN. That functional gives this crystal a direct gap of only 0.50 eV, so the permittivity is a rough one, from a coarse k-mesh that avoids the points of high symmetry.", "Aligned by the mean electrostatic potential, HSE06's valence-band top lies 0.59 eV below r²SCAN's, and its conduction-band bottom 0.35 eV above r²SCAN's, whose gap is 0.48 eV with the supercell's settings. These values leave out spin–orbit coupling, which narrows the ground state's gap by 0.02 eV. Unless it is said below, a deep level stays put while those edges move, so its depth changes by that edge's shift.", "At a charge of 0 the electron has a wide orbital made of the band's own states, so that electron's energy is counted from the conduction-band bottom, and moves with it from r²SCAN to HSE06.", "At a charge of +1, it has 4 S at 2.53 to 2.90 Å and 1 Ni at 2.97 Å, where Sb had 4 S at 2.51 to 2.88 Å. At a charge of 0, with one unpaired electron and 43% of the atoms' spin on one Ni and one Te, it has 4 S at 2.56 to 2.96 Å and 2 Ni at 2.91 to 3.09 Å, where Sb had 4 S at 2.51 to 2.88 Å.", "The following capture's numbers are only for information, and aren't settled, since a carrier has a wide orbital, which so small a cell confines. At a charge of 0 the defect can capture a hole from the valence-band top, which frees 1.23 eV. The atoms then move, by 1.6 amu^½ Å in mass-weighted distance, and give 0.07 eV to phonons, so the emission peaks at 1.16 eV. They relax too little within the cell for the phonons' energy to be told from noise, but by a classical estimate the band is 0.14 eV wide at half its height at 300 K. As it came, that energy is 22 meV, for a Huang–Rhys factor of 3.1, which is only for information. The two states' parabolas cross 4.9 eV up, which is the classical barrier to capture without light. Any error in HSE06's gap passes into these energies.", "This method has missed carriers that trap themselves on low-spin Co in its oxides, so it may miss one on Ni here, and a level near a band edge may in truth be deeper. At a charge of −1 the extra electrons spread widely from each of the search's usual starting structures that settled in PBEsol, whose conduction band lies too low. So four distorted starting structures were relaxed again at a k-point where that band lies 0.23 eV higher. None gave a settled structure with those electrons localised in the gap. A DX centre isn't ruled out.", "These further numbers aren't settled. A state at a charge of −1 isn't counted, since a carrier is too loosely held for this method to be trusted on its energy. If it is counted, then by r²SCAN's own states, at +1, 0 and −1, (0/−1) lies 0.11 eV below the conduction-band bottom. A carrier in a wide orbital is counted from its band edge there, and moves with it from r²SCAN to HSE06. The energy of so spread an electron depends on the cell. At its one k-point, the perfect crystal's lowest empty level lies 0.09 eV above the conduction-band bottom."]}, "run_times": {"this_property": ["Our DFT code, r²SCAN single point (24 atoms, 24 k-points): 29 s on 4 vCPUs (AMD EPYC).", "Our DFT code, HSE06 single point with band energies (24 atoms, 54 k-points, bands at 5 k-points): 7.3 min on 32 vCPUs (AMD EPYC).", "Our DFT code, r²SCAN single point with band energies (24 atoms, 48 k-points, bands at 4 k-points): 46 s on 4 vCPUs (AMD EPYC).", "Our DFT code, r²SCAN DFPT permittivity and Born charges with their ground state (24 atoms, 30 k-points): 20 min on 16 vCPUs (AMD EPYC).", "Our DFT code, r²SCAN DFPT Γ-point phonons with their ground state (24 atoms, 30 k-points): 3.2 h on 16 vCPUs (AMD EPYC).", "pydefect, finite-size charge corrections, 12 runs: 2 to 4 s each on 4 vCPUs (AMD EPYC), summing to 37 s.", "Its runs, timed or not, include those on the perfect crystal, and any on an element, but not those behind its hull of competing phases."]}}